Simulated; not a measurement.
{"formula": "Mg4CuZn2", "space_group": "R-3m", "property": "Bader charges", "method": {"name": "r²SCAN, with Bader's analysis of the density", "program": "our DFT code", "known_error": "In our tests on over 100 crystals, our DFT code's and VASP's mean charges of an element differed by 0.01 e in the median, and by about 0.3 e at most, in perchlorates, where our DFT code's match a calculation with all the electrons."}, "notes": ["Sites are numbered by element in the order of the structure's list, and are given only where an element's atoms differ by 0.05 e or more.", "A Bader charge is not an oxidation state: in a salt it's usually smaller, and in an alloy it also counts how the atoms share the space.", "Our own script averages the atoms' charges, and gives any maximum of the density on a bond between two like atoms of a non-metal or metalloid to those atoms.", "Electrons between the atoms, as in an electride, count as an atom's unless the density has a maximum there."], "structure": {"cell": {"a": 4.511, "c": 21.965}, "sites": [["Mg", "6c", 0, 0, 0.1262], ["Mg", "6c", 0, 0, 0.3762], ["Cu", "3a", 0, 0, 0], ["Zn", "6c", 0, 0, 0.2528]], "relaxed_in": "r²SCAN", "starting_structure": "a calculated one from the Alexandria database"}, "values": {"mean_charges_e": {"Mg": 1.47, "Cu": -1.52, "Zn": -2.18}, "charges_of_unlike_sites_e": {"Mg1": 1.43, "Mg2": 1.51}, "mean_basin_volumes_Å3": {"Mg": 7.5, "Cu": 25.4, "Zn": 36.8}}, "ground_state": {"method": "r²SCAN", "program": "our DFT code", "energy_above_hull_meV_per_atom": 99, "magnetic_order": "none"}, "run_times": {"this_property": ["Our DFT code, r²SCAN single point with Bader charges (7 atoms, 864 k-points): 32 s on 4 vCPUs (Intel Xeon)."]}}